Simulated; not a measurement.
{"formula": "FeIr3", "space_group": "Pmmm", "property": "magnetic moments under pressure", "method": {"name": "r²SCAN, from cells of slightly less and more volume with the shape and atoms relaxed, at 0 K", "program": "dft", "known_error": "In our tests of r²SCAN on three strongly magnetic metals, the net moment's fall with pressure was within 12% of the measured one in two of them, but three times too small in YFe₂, and in 29 crystals whose d ln m/d ln V was 1 or more, another meta-GGA found no magnetic order in half, and typically differed by a factor of two in the rest."}, "notes": ["The values leave out spin–orbit coupling.", "The remaining notes are on the crystal's structure and ground state.", "r²SCAN puts the magnetic metals Cr, Fe and Co too low in energy beside many of their compounds, so one that has been made can seem unstable, most of all where that element is among its competing phases.", "r²SCAN can give a metal moments that are too large, or that the real one lacks, and can choose the wrong order."], "caution": "The crystal's structure or ground state is in some doubt; see the notes after the results.", "structure": {"cell": {"a": 2.719, "b": 3.764, "c": 5.378}, "sites": [["Fe", "1a", 0, 0, 0], ["Ir", "1c", 0, 0, 0.5], ["Ir", "2t", 0.5, 0.5, 0.2455]], "relaxed_in": "r²SCAN", "starting_structure": "a calculated one from the Alexandria database"}, "values": {"log_moment_slope_with_log_volume": 0.92, "hydrostatic_bulk_modulus_GPa": 303}, "ground_state": {"method": "r²SCAN", "program": "dft", "energy_above_hull_meV_per_atom": 51, "magnetic_order": "antiferromagnetic"}, "notes_on_the_results": {"notes": ["With 2% less and more volume (steps of 0.02 in ln V), and the shape and atoms relaxed, in the same magnetic order, the pressure changes by +6.35 and −5.77 GPa, which is a bulk modulus of 303 GPa. Each 1% of volume changes a by 0.35%, b by 0.33% and c by 0.32%.", "The integral of the spin density's size, which is 0.91 μB per atom, changes by −1.90% when squeezed and by +1.80% when stretched, so d ln m/d ln V is 0.92.", "The remaining notes are on the crystal's structure and ground state.", "Another structure of this formula, one from the Materials Project in space group I4/mmm, lies 35 meV per atom below the crystal.", "Another structure of this formula, one from the Materials Project in space group Pm-3m, lies 20 meV per atom below the crystal."]}, "run_times": {"this_property": ["r²SCAN relaxation in a fixed cell, 8 runs (8 atoms, 792 k-points, spin-polarised): from 13 s to 41 s (both of those: 2 steps) on 16 vCPUs, summing to 3.8 min."]}}